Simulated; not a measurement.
{"formula": "Zr2RuSi2", "space_group": "C2/m", "property": "optical response and colour of a metal", "method": {"name": "r²SCAN", "program": "dft", "known_error": "In our tests on 21 metals, its reflectance near 633 nm missed the measured one by 4 percentage points in the median, but by 19 to 28 in copper, TiN and AuAl₂, and in an earlier test by 38 in VN."}, "notes": ["The spectrum is that of independent particles, without local fields or spin–orbit coupling. The free electrons' damping isn't calculated, but taken as 0.1 eV. The transitions between bands are smeared by 0.1 eV, and their lifetimes, which would smooth peaks and dips, are left out.", "A reflectance is a flat surface's at normal incidence, and the colour is that of its mirror reflection in daylight. They and ε are means over polarisations. The film is free-standing and has that mean ε, and the sunlight is AM1.5G. The sphere is far smaller than the wavelength, and a value for a range is a mean over photon energy.", "The lowest plasmon is taken as the first energy at which ε₁ rises through zero with an ε₂ under 2, or under 5 if that zero is sharp. The strongest peak of energy loss can lie far higher. Over 8 eV ε₁ often grazes zero, so the plasmon can be many eV wide, and another zero could have counted. Its energy hasn't been tested against measurement."], "values": {"unscreened_plasma_energy_of_free_electrons_eV": 2.64, "least_unscreened_plasma_energy_over_polarisations_eV": 2.27, "polarisation_of_plasmon_and_onset": "in the direction in which the crystal conducts best", "lowest_plasmon_eV": 18.7, "interband_onset_eV": null, "reflectance_percent": {"450 nm": 49, "550 nm": 49, "633 nm": 49, "650 nm": 49}, "permittivity_at_633_nm": {"ε1": 7.4, "ε2": 20}, "interband_ε2": {"0.5 eV": 42, "0.75 eV": 43, "1 eV": 30, "1.25 eV": 25, "1.5 eV": 19, "2 eV": 20, "3 eV": 14, "5 eV": 10}, "colour_CIELAB": {"L*": 75, "a*": 1, "b*": 1, "C*": 1}, "sunlight_absorbed_by_an_opaque_piece_percent": 48, "daylight_through_a_10_nm_film_percent": 23, "width_of_hyperbolic_range_eV": 0.0, "absorption_of_a_small_sphere_in_water_um2_per_um3": {"400 to 700 nm": 12, "700 to 1350 nm": 5.2}, "mean_interband_ε2_from_800_to_2500_nm": 32}, "structure": {"cell": {"a": 10.059, "b": 4.011, "c": 9.551, "beta": 118.36}, "sites": [["Zr", "4i", 0.0049, 0, 0.1787], ["Zr", "4i", 0.1849, 0, 0.5997], ["Ru", "4i", 0.2763, 0, 0.1265], ["Si", "4i", 0.3585, 0, 0.9282], ["Si", "4i", 0.4845, 0, 0.6215]], "relaxed_in": "r²SCAN", "starting_structure": "a calculated one from the Alexandria database"}, "ground_state": {"method": "r²SCAN", "program": "dft", "energy_above_hull_meV_per_atom": 19, "magnetic_order": "none"}, "notes_on_the_results": {"notes": ["The free electrons' plasma energy is 2.64 eV (2.9 nearly perpendicular to the bc plane, 2.7 along b and 2.3 at 7° from c). The plasmon is given for light polarised in the direction in which the crystal conducts best. That polarisation's ε₁ first rises through zero at 0.50 eV, but with an ε₂ of 42 that is too damped to count as a plasmon. The lowest zero that is sharp, or has little loss, is the plasmon at 18.70 eV.", "For light polarised in the direction in which the crystal conducts best, the ε₂ of the transitions between bands is already over 1 at 0.3 eV, the lowest energy that is looked at, so no onset is given. A clear window, in which it stays under 1 just above the plasmon, is looked for only where the plasmon lies under 5 eV.", "At 633 nm, depending on the polarisation, the reflectance runs from 48 to 50%, a contrast of 3 points by the unrounded values.", "The absorption of a small sphere of it in water has no strong, clear peak between 0.5 and 5 eV, but rises to 46 μm² per μm³ by 5 eV. The sphere's plasmon needs ε₁ near −3.5 and a small ε₂.", "From 5.86 eV to 6.54 eV, ε₁ is negative for one polarisation and positive for another, and that is the widest of several such stretches. But to count as hyperbolic it has to be larger in size than ε₂ in both, and no such range is 0.05 eV wide. Within that stretch it comes nearest at 6.20 eV, where ε is −0.87 + 9.1i at 41° from c and 1.1 + 11i along b."]}, "run_times": {"this_property": ["r²SCAN single point with independent-particle optics (10 atoms, 432 k-points, 216-point k-mesh for the optics, 131 bands, k·p interpolation between the k-points): 36 s on 16 vCPUs (AMD EPYC)."]}}